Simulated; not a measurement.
{"formula": "Cr5S6", "space_group": "P-31c", "property": "plasma frequency and Fermi velocity", "method": {"name": "r²SCAN", "program": "The DFT code and BoltzTraP2 26.3.1", "known_error": "In our tests on 28 metals, its plasma frequencies missed the measured ones by 13% in the median and were mostly too high, most of all in the magnets Fe and FeSn, at 1.7 and 2.6 times the measured."}, "notes": ["BoltzTraP2 interpolated the bands from 473 irreducible k-points. The sums over the Fermi surface are at 300 K, without spin–orbit coupling. The plasma frequency is Drude's, unscreened. All electrons are taken to have one mean free path λ, which isn't calculated. Correlations that make electrons heavier are left out.", "These are the figures of the magnetic order that is given, and can change much with that order.", "The remaining notes are on the crystal's structure and ground state.", "Without a U, r²SCAN can turn an insulating sulfide or selenide with moments into a metal, as r²SCAN did GaV₄S₈ in our tests, though most such metals had no gap in HSE06 either.", "r²SCAN can give a metal moments that are too large, or that the real one lacks, and can choose the wrong order.", "r²SCAN's large moments on Cr made several metals' volumes over 5% too large in our tests."], "caution": "The crystal's structure or ground state is in some doubt; see the notes after the results.", "values": {"plasma_frequency_eV": 1.76, "rms_fermi_velocity_1e5_m_per_s": 2.0, "resistivity_times_mean_free_path_1e-16_ohm_m2": 34.9, "lowest_plasma_frequency_eV": 1.63, "highest_plasma_frequency_eV": 2.0, "resistivity_times_mean_free_path_along_best_axis_1e-16_ohm_m2": 29.3, "resistivity_times_mean_free_path_along_worst_axis_1e-16_ohm_m2": 38.7, "spin_polarisation_of_current_percent": -6}, "structure": {"cell": {"a": 6.026, "c": 11.624}, "sites": [["Cr", "2a", 0, 0, 0.25], ["Cr", "2b", 0, 0, 0], ["Cr", "2c", "1/3", "2/3", 0.25], ["Cr", "4f", "1/3", "2/3", -0.0075], ["S", "12i", 0.0093, 0.3382, 0.1195]], "relaxed_in": "r²SCAN", "starting_structure": "a measured one from the Crystallography Open Database"}, "ground_state": {"method": "r²SCAN", "program": "dft", "energy_above_hull_meV_per_atom": 0, "magnetic_order": "ferrimagnetic"}, "notes_on_the_results": {"notes": ["The plasma frequency is 1.63 eV in the ab plane and 2.00 along c, with a root mean square of 1.76.", "The resistivity times λ is 38.7 × 10⁻¹⁶ Ω m² in the ab plane and 29.3 along c, with a harmonic mean of 34.9.", "The mean plasma frequency is 1.21 eV for the majority spin and 1.28 eV for the minority spin, which add in squares. In these sums the two spins have 0.20 and 0.29 states per eV and atom, with root-mean-square velocities of 2.14 and 1.90 × 10⁵ m/s. With one relaxation time, the current's spin polarisation is 6%, in favour of the minority spin.", "The remaining notes are on the crystal's structure and ground state.", "The Cr ions lie on a symmetry axis and, by a rough count from the net moment, may have their d level partly filled, and no run started from a Jahn–Teller distortion that alternates from ion to ion. So r²SCAN could have missed a gap that needs such a distortion, or an order of the orbitals or charges."]}, "run_times": {"this_property": ["r²SCAN single point with band energies, 8 runs (22 atoms, 320 k-points, spin-polarised): from 41 s (bands at 35 k-points) to 2.2 min (bands at 320 k-points) on 16 vCPUs, summing to 9.5 min.", "BoltzTraP2, band interpolation and Boltzmann transport, 4 runs (22 atoms, 12 bands): from 6 s (35 irreducible k-points) to 8 s (473 irreducible k-points) on 4 vCPUs (AMD EPYC), summing to 26 s.", "Together these used 2.6 vCPU-hours."]}}